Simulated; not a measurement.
{"formula": "Rb3Np2PuSe6", "space_group": "C2/m", "property": "magnetic ground state among collinear orders", "method": {"name": "r²SCAN+rVV10", "program": "dft", "known_error": "On compounds of Ce, Yb and the actinides in our tests, it told rightly whether a magnet has a net moment or is an antiferromagnet in 29 of 41, and gave moments to 30 of 43 that have no magnetic order."}, "notes": ["The moments are spins alone, and a site's is that within a sphere whose radius is about 0.4 of its atom's shortest bond.", "A label such as Se1 counts that element's sites, in the structure's order.", "A partly filled 5f shell has several states in r²SCAN, and a calculation can end in one that is up to 0.1 eV per atom above the lowest, with another gap and another ranking of the magnetic orders.", "The moments on neptunium and plutonium are the spins alone, without the orbital moment, which opposes the spin and is usually as large or larger. The real moments on neptunium and plutonium, and their order, may be quite different, or they may vanish. With five 5f electrons plutonium's real moment is about 1 μB at most, and with six it is zero, so a larger spin here doesn't mean a larger real moment.", "r²SCAN puts the filled 5f levels of neptunium and plutonium too high and the empty ones too low, so the real gap may be much wider than r²SCAN's."], "caution": "Some of these results are doubtful; see the notes after them.", "structure": {"cell": {"a": 7.487, "b": 12.996, "c": 8.263, "beta": 107.54}, "sites": [["Rb", "2a", 0, 0, 0], ["Rb", "4g", 0, 0.3334, 0], ["Np", "4h", 0, 0.1669, 0.5], ["Pu", "2d", 0, 0.5, 0.5], ["Se", "4i", 0.2357, 0, 0.7014], ["Se", "8j", 0.233, 0.3331, 0.7007]], "relaxed_in": "r²SCAN+rVV10", "starting_structure": "a calculated one from the Alexandria database"}, "values": {"magnetic_order": "ferromagnetic", "net_moment_μB_per_formula_unit": 13.0, "magnetisation_T": 0.4, "site_moments_μB": {"Np": 3.74, "Pu": 4.88, "Se1": -0.05, "Se2": -0.05}}, "ground_state": {"method": "r²SCAN+rVV10", "program": "dft", "energy_above_hull_meV_per_atom": 0}, "notes_on_the_results": {"notes": ["By their coarse meshes of k-points, the list's energies can be several meV off.", "This is the lowest state found from 13 collinear starts. The list's distances and energies, per Np or Pu atom, are from rougher runs with fewer k-points, on the structure relaxed from parallel spins. With the two compared states relaxed and with the full k-points, the best other state lies 3.6 meV per Np or Pu atom higher. The list leaves out further states, from +84 up. In the list, the state at +161 is a metal.", "Its bands and formation energy have no values with spin–orbit coupling, since the further runs for that didn't find the crystal's gap again, even without the coupling.", "The sizes of their spin moments in μB with the coupling, and in brackets without it, are: Np 3.58 (3.74), Pu 4.74 (4.88), net 12.60 (13.00) per formula unit."]}}